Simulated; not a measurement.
{"formula": "Bi2CmO4At", "space_group": "P4/mmm", "property": "electric field gradients and quadrupole couplings", "method": {"name": "r²SCAN", "program": "dft", "known_error": "In our tests on 74 crystals, none a known magnet or with a U, 83 quadrupole couplings lay typically 10% from the measured ones, but small ones can be far off, and in four salts with nearly degenerate d orbitals Fe's Mössbauer splittings were mostly 1.6 to 3 times too large."}, "notes": ["The gradients are for atoms at rest. Vzz is the tensor's principal value of largest size. A coupling is the size of eQVzz/h, for the isotope's tabulated quadrupole moment Q (Stone, IAEA, INDC(NDS)-0833, 2021, and for Bi arXiv:2503.19488). The gradients are calculated with harder PAW data than usual, which can change the gradients at elements other than Bi by about a tenth.", "Spin–orbit coupling is left out, which can move the gradients at and beside Bi, Cm and At. In our tests it moved some heavy elements' by next to nothing, and Bi's in Bi₂Se₃ by over half.", "The gradients are those of the magnetic state, whose order, uneven filling of the orbitals or slight distortion can give a site a gradient or an asymmetry that the structure's symmetry forbids. Where it makes a site's atoms differ, the largest is given. An NQR line leaves out the hyperfine field of that order, which would split it.", "The remaining notes are on the crystal's structure and ground state.", "Nearly all the compounds of At and Cm from which the hull is built are copies of like elements' compounds, so a missing competing phase is likelier than usual.", "Spin–orbit coupling, left out unless a result names it, is strong in At. In our r²SCAN tests it raised four astatides' formation energies by 0.2 eV per At atom, lowered KAtF₄'s by as much, and narrowed the astatides' gaps by up to 0.9 eV.", "The ground state's two gaps alone don't show whether spin–orbit coupling has inverted the bands.", "With spin–orbit coupling a gap in r²SCAN is usually too narrow, unless the bands are inverted, so it needn't be nearer the real one than the gap without.", "r²SCAN can choose the wrong magnetic order, or give one to a crystal that really has none."], "values": {"sites": {"Bi": {"Vzz_1e21_V_per_m2": -17.5, "asymmetry": 0.0, "Vzz_axis": "along c", "isotope": "209Bi", "quadrupole_coupling_size_MHz": 178, "highest_NQR_line_MHz": 29.7}, "Cm": {"Vzz_1e21_V_per_m2": null}, "O": {"Vzz_1e21_V_per_m2": 7.05, "asymmetry": 0.79, "isotope": "17O", "quadrupole_coupling_size_MHz": 4.37, "highest_NQR_line_MHz": 1.2}, "At": {"Vzz_1e21_V_per_m2": 26.8, "asymmetry": 0.0}}}, "structure": {"cell": {"a": 3.979, "c": 9.904}, "sites": [["Bi", "2g", 0, 0, 0.2533], ["Cm", "1c", 0.5, 0.5, 0], ["O", "4i", 0, 0.5, 0.146], ["At", "1d", 0.5, 0.5, 0.5]], "relaxed_in": "r²SCAN", "starting_structure": "a guess, made by putting other elements into another crystal's structure, with its cell estimated from like compounds, by learned potentials and a fit to DFT's volumes"}, "ground_state": {"method": "r²SCAN", "program": "dft", "energy_above_hull_meV_per_atom": 0, "magnetic_order": "antiferromagnetic"}, "notes_on_the_results": {"notes": ["In 10²¹ V/m², Vzz comes out as −15.8 (asymmetry 0.00) at Cm. That isn't given as a value, since the f shell may be partly filled, and this calculation can't be relied on for which of its orbitals are filled.", "By Löwdin's projections, Bi's p orbital along the axis of Vzz holds 0.68 electrons, and the two across it 0.56 each on average. These counts move charge from anions to cations, so they compare only between sites with like neighbours, and to about 0.03 electron. In our tests an imbalance of under 0.2 electron followed the gradient poorly.", "The remaining notes are on the crystal's structure and ground state.", "At its size, the gap in r²SCAN is typically 20 to 40% too narrow, by our tests, and can be under half the real one."]}, "run_times": {"this_property": ["r²SCAN single point with electric field gradients (16 atoms, 128 k-points, spin-polarised, 800 eV cutoff): 2.7 min on 4 vCPUs (Intel Xeon).", "r²SCAN single point (16 atoms, 128 k-points, spin-polarised): 97 s on 4 vCPUs (Intel Xeon).", "Together these used 17 vCPU-minutes."]}}